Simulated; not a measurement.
{"formula": "Hf3SiC2", "space_group": "P6_3/mmc", "property": "optical response and colour of a metal", "method": {"name": "r²SCAN", "program": "dft", "known_error": "In our tests on 21 metals, its reflectance near 633 nm missed the measured one by 4 percentage points in the median, but by 19 to 28 in copper, TiN and AuAl₂, and in an earlier test by 38 in VN."}, "notes": ["The spectrum is that of independent particles, without local fields or spin–orbit coupling. The free electrons' damping isn't calculated, but taken as 0.1 eV. The transitions between bands are smeared by 0.1 eV, and their lifetimes, which would smooth peaks and dips, are left out.", "A reflectance is a flat surface's at normal incidence, and the colour is that of its mirror reflection in daylight. They and ε are means over polarisations. The film is free-standing and has that mean ε, and the sunlight is AM1.5G. The sphere is far smaller than the wavelength, and a value for a range is a mean over photon energy.", "The lowest plasmon is taken as the first energy at which ε₁ rises through zero with an ε₂ under 2, or under 5 if that zero is sharp. The strongest peak of energy loss can lie far higher. Over 8 eV ε₁ often grazes zero, so the plasmon can be many eV wide, and another zero could have counted. Its energy hasn't been tested against measurement."], "values": {"unscreened_plasma_energy_of_free_electrons_eV": 4.88, "least_unscreened_plasma_energy_over_polarisations_eV": 4.49, "polarisation_of_plasmon_and_onset": "across c", "lowest_plasmon_eV": 20.41, "interband_onset_eV": null, "reflectance_percent": {"450 nm": 50, "550 nm": 52, "633 nm": 55, "650 nm": 55}, "permittivity_at_633_nm": {"ε1": 0.7, "ε2": 22}, "interband_ε2": {"0.5 eV": 19, "0.75 eV": 15, "1 eV": 15, "1.25 eV": 19, "1.5 eV": 21, "2 eV": 20, "3 eV": 13, "5 eV": 8.9}, "colour_CIELAB": {"L*": 78, "a*": 0, "b*": 2, "C*": 2}, "sunlight_absorbed_by_an_opaque_piece_percent": 46, "daylight_through_a_10_nm_film_percent": 24, "width_of_hyperbolic_range_eV": 0.0, "absorption_of_a_small_sphere_in_water_um2_per_um3": {"400 to 700 nm": 15, "700 to 1350 nm": 5.6}, "mean_interband_ε2_from_800_to_2500_nm": 17}, "structure": {"cell": {"a": 3.293, "c": 18.54}, "sites": [["Hf", "2a", 0, 0, 0], ["Hf", "4f", "1/3", "2/3", 0.1387], ["Si", "2b", 0, 0, 0.25], ["C", "4f", "1/3", "2/3", 0.5741]], "relaxed_in": "r²SCAN", "starting_structure": "a calculated one, made by putting other elements into a structure from the Materials Project or the Crystallography Open Database and relaxing it with the learned potential PET-OMat"}, "ground_state": {"method": "r²SCAN", "program": "dft", "energy_above_hull_meV_per_atom": 58, "magnetic_order": "none"}, "notes_on_the_results": {"notes": ["The free electrons' plasma energy is 4.88 eV (5.1 across c and 4.5 along c). The plasmon is given for light polarised across c, where the crystal conducts best. That polarisation's ε₁ first rises through zero at 0.99 eV, but with an ε₂ of 20 that is too damped to count as a plasmon. The lowest zero that is sharp, or has little loss, is the plasmon at 20.41 eV.", "Up to 8 eV, the mean ε₂ of the transitions between bands has a local peak of 25 at 1.8 eV. For light polarised across c, the ε₂ of the transitions between bands is already over 1 at 0.3 eV, the lowest energy that is looked at, so no onset is given. A clear window, in which it stays under 1 just above the plasmon, is looked for only where the plasmon lies under 5 eV.", "At 633 nm, by axis, ε is −1.9 + 23i across c and 5.9 + 19i along c. Depending on the polarisation, it reflects 57% across c and 49% along c, a contrast of 8 points.", "The absorption of a small sphere of it in water has no strong, clear peak between 0.5 and 5 eV, but rises to 49 μm² per μm³ by 5 eV. The sphere's plasmon needs ε₁ near −3.5 and a small ε₂.", "From 1.82 eV to 3.16 eV, ε₁ is negative for one polarisation and positive for another, and that is the widest of several such stretches. But to count as hyperbolic it has to be larger in size than ε₂ in both, and no such range is 0.05 eV wide. Within that stretch it comes nearest at 2.44 eV, where ε is −3.3 + 17i across c and 7.1 + 18i along c."]}, "run_times": {"this_property": ["r²SCAN single point with independent-particle optics (12 atoms, 507 k-points, 84 empty bands): 24 min on 4 vCPUs (AMD EPYC)."]}}